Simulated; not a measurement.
{"formula": "La4Au3O4Cl", "space_group": "Amm2", "property": "spin–orbit splittings at the band edges", "method": {"name": "r²SCAN with spin–orbit coupling", "program": "dft", "known_error": "In our tests on 11 semiconductors with no atom heavier than tellurium, r²SCAN's split-off energies were typically 5% under the measured ones (in Carrier and Wei, arXiv:cond-mat/0403409), while its gaps are usually too narrow, and its spin splittings have had only one test against measurement (Sakano et al., arXiv:1205.3005)."}, "notes": ["The bands, and so the gap, were made self-consistent with spin–orbit coupling, with no atom moved.", "Coordinates of k are in the reciprocal axes of the conventional cell.", "The remaining notes are on the crystal's structure and ground state.", "In our tests on compounds of Rh, Ir, Pd, Pt or Au with oxygen or a halogen, the gap in r²SCAN was typically 30 to 50% narrower than HSE06's, which may itself be too wide.", "With spin–orbit coupling a gap in r²SCAN is usually too narrow, so it needn't be nearer the real one than the gap without."], "structure": {"cell": {"a": 4.101, "b": 8.195, "c": 14.738}, "sites": [["La", "2a", 0, 0, 0], ["La", "2a", 0, 0, 0.4864], ["La", "4e", 0.5, 0.2452, 0.6577], ["Au", "2a", 0, 0, 0.7812], ["Au", "4e", 0.5, 0.2119, 0.8761], ["O", "2b", 0.5, 0, 0.0813], ["O", "2b", 0.5, 0, 0.5695], ["O", "4d", 0, 0.2441, 0.576], ["Cl", "2a", 0, 0, 0.2592]], "relaxed_in": "r²SCAN", "starting_structure": "a calculated one, made by putting other elements into a structure from the Materials Project or the Crystallography Open Database and relaxing it with the learned potential PET-OMat"}, "values": {"r²SCAN_gap_without_the_coupling_eV": 1.41, "r²SCAN_gap_with_the_coupling_eV": 1.29, "valence_top_at": "near k = (0.01, 0.27, 0)", "conduction_bottom_at": "near k = (0.5, 0.4, 0.02)", "valence_spin_splitting_meV": 40, "conduction_spin_splitting_meV": 60}, "ground_state": {"method": "r²SCAN", "program": "dft", "energy_above_hull_meV_per_atom": 30, "magnetic_order": "none"}, "notes_on_the_results": {"notes": ["Without the coupling, neither edge is a threefold level that lies clear of the other bands, so no split-off energy is given.", "Spins at the valence edge: the band's two branches lie 40 meV apart. The edge is a valley away from the k-points at which time reversal makes them meet, so it has no linear coefficient. Of such points the band comes nearest to the edge at Γ, 75 meV lower, near which its branches part by 2αk, with α of 0.21 eV Å along [0 1 0], 0.14 along [1 0 0], and next to nothing at right angles to both.", "Spins at the conduction edge: the band's two branches lie 60 meV apart, with their spins along [1 0 0]. The edge is a valley away from the k-points at which time reversal makes them meet, so it has no linear coefficient. Of such points the band comes nearest to the edge at the zone-boundary point k = (0.5, 0.5, 0.5), 53 meV higher, near which its branches part by 2αk, with α of 0.36 eV Å along [1 0 0], 0.21 along [0 1 1], and next to nothing at right angles to both."]}, "run_times": {"this_property": ["r²SCAN+SOC single point with band energies (12 atoms, 32 k-points, with a search for the band edges over many further k-points): 35 s on 16 vCPUs (AMD EPYC)."]}}